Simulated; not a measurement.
{"material": "amorphous Hf₀.₆Ga₀.₄O₁.₃₁N₀.₃₃ on SiGe₃", "family": "amorphous insulators on silicon, germanium and other cubic channels", "design": {"channel": "SiGe3", "host": "Hf", "guest": "Ga", "share": 0.4, "nitrogen": 0.2}, "what": "band alignment of amorphous Hf₀.₆Ga₀.₄O₁.₃₁N₀.₃₃ and SiGe₃(001), as the mean of 10 stacks", "method": "A stack is periodic, with two abrupt interfaces on SiGe₃(001), and has no native oxide, interlayer, hydrogen or fixed charge. The insulator has just enough extra anions to take the electrons of the faces' cut bonds. The channel is an unstrained, ordered cell of eight atoms, and not a random alloy. The insulator was melted and quenched between the faces by the learned potential PET-MAD, with every mass set to 25 u, under restraints that keep the channel whole, its back bonds free of anions, the anions apart and the film unpolarised. Then r²SCAN relaxed it for up to about eight steps at one k-point, with the channel's inner planes held, and lined up the two sides by the potentials at their atoms. The insulator's edges are medians over 6 cells of the glass alone, which PET-MAD quenched and r²SCAN relaxed. They are from PBE0 with 1/ε∞ of exact exchange, in one snapshot of PET-MAD's zero-point and 300 K vibrations. The channel's edges are HSE06's at r²SCAN's lattice, with the valence edge raised as spin–orbit coupling raises r²SCAN's. The code is our DFT code, but for the channel's lattice and spin–orbit shift and the glass's ε∞, which are VASP's. The optical permittivity is from r²SCAN in VASP.", "check_against_measurements": {"summary": "This method failed its check, against internal photoemission from one group on 12 channels and photoemission from seven groups on silicon. Between channels, a change in the insulator's conduction edge over the channel's valence edge was 0.68 eV off (root mean square), where 0.5 was allowed and predicting no change gives 0.70. A change of insulator was 0.69 eV off for electrons, against 0.64, and 0.87 for holes, against 0.92. Without silica, both were about twice as far off as predicting no change. Against internal photoemission, the conduction edges of insulators other than silica lay 0.5 eV too low on silicon, on average, and 0.5 eV too high on germanium. Barriers for holes were 0.7 eV too high on average, and Al₂O₃'s and HfO₂'s on silicon 0.9 to 2.3 eV too high. Nine of the alloy channels weren't compared, SiGe among them. The channel's gap, which the barrier for electrons subtracts, is unchecked, as are the density, the permittivity and the bonds.", "properties": {}}, "caveats": ["The potential feels no long-range field, and it sets where the ions near the interface end up, and so the interface's dipole. Melting eight pairs again in r²SCAN moved their mean barriers by up to 0.7 eV, and the standard errors leave that out.", "A stack has a gap if r²SCAN gives it over 0.3 eV at its one k-point. The others are averaged in, and the mean is unsound if they are the majority.", "By our own rule, a cell is partly crystallised if its cations' strongest Bragg peak is over half a perfect crystal's. Glassy ones have 0.15 to 0.4 of it, and some lie between.", "The hybrid's gaps of these glasses can miss those of real films by about 2 eV either way. Silica's is 9.9 eV against a measured 8.9 (Afanas'ev and Stesmans, 2000)."], "percent_of_stacks_with_a_gap": 80.0, "channel_gap_ev": 0.817, "values": {"electron_barrier_ev": 1.472, "hole_barrier_ev": 2.472, "insulator_gap_ev": 4.761, "density_g_cm3": 7.75, "optical_permittivity": 4.307}, "standard_errors_of_sampling": {"electron_barrier_ev": 0.132, "hole_barrier_ev": 0.116, "insulator_gap_ev": 0.088, "density_g_cm3": 0.049, "optical_permittivity": 0.033}, "standard_deviation_between_stacks_ev": 0.333, "with_the_glass_edges_from": {"r2scan": {"electron_barrier_ev": 0.98, "hole_barrier_ev": 1.679}, "hse06": {"electron_barrier_ev": 1.326, "hole_barrier_ev": 2.263}, "dielectric_dependent_pbe0_at_rest": {"electron_barrier_ev": 1.606, "hole_barrier_ev": 2.551}}, "partly_crystallised_but_counted_with_the_rest": {"stacks": "0 of 10", "cells_of_the_glass": "0 of 6"}, "definitions": "The barrier for holes is the channel's valence edge less the insulator's, and that for electrons is the insulator's conduction edge less the channel's. By our own rule, the glass's valence edge passes over one filled level for every 20 anions, which in oxides usually puts it 0.2 to 0.7 eV under the highest, and with nitrogen can put it further. Its conduction edge passes over up to as many empty levels that are spread over fewer than ten atoms.", "run_times": ["r²SCAN and HSE06 on the channel's crystal in our DFT code (8 atoms): 227 s on 16 vCPUs (AMD EPYC).", "melt, quench and vibrations of the glass with PET-MAD, 6 runs (111 atoms): 2,566 to 2,817 s each on 4 vCPUs (AMD EPYC).", "r²SCAN relaxation of the glass in our DFT code, 6 runs (111 atoms): 269 to 563 s each on 16 vCPUs (Intel Xeon).", "levels of the glass in our DFT code, once with HSE06 and twice with dielectric-dependent PBE0, 6 runs (111 atoms): 562 to 1,971 s each on 16 vCPUs (AMD EPYC, Intel Xeon).", "melt and quench of the insulator on the channel with PET-MAD, 10 runs (234 atoms): 427 to 1,447 s each on 16 vCPUs (AMD EPYC, Intel Xeon).", "r²SCAN relaxation of the stack in our DFT code, 10 runs (234 atoms): 236 to 748 s each on 16 vCPUs (AMD EPYC, Intel Xeon)."]}